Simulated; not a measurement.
{"molecule": "AlBr3", "what": "The cross section and rate for the ionisation of aluminium tribromide by electrons, with its polarisability, in the gas", "formula": "AlBr3", "about": "Each species is calculated as one molecule in vacuum, in its lowest form found. Molecules are chosen to fill series, and some have never been made.", "series": ["The ions of MBr3, in the gas", "The ions of AlBr2X, in the gas", "The ions of AlX3, in the gas", "The ions of AlH₃₋ₙBrₙ, in the gas", "The ions of AlMe₃₋ₙBrₙ, in the gas", "The ions of AlF₃₋ₙBrₙ, in the gas", "The ions of AlCl₃₋ₙBrₙ, in the gas", "The ions of AlBrₙ, in the gas", "The ions of AlBr₃₋ₙIₙ, in the gas"], "method": {"structure": "The lowest form found of the neutral, a singlet, from starts that the learned potential OrbMol-v2 proposed. It was relaxed in ωB97X-D3(BJ), in PySCF.", "cross_section": "The binary-encounter-Bethe (BEB) model of Kim and Rudd (Phys. Rev. A 50, 3954), a formula with no fitted constant, on the binding and kinetic energies of Hartree–Fock orbitals from PySCF 2.15.1. Those are in def2-TZVP. The level with the largest share (94%) of the orbital that ωB97X-D3(BJ)'s ion lacks is moved to ωB97M-V's vertical ionisation energy, as is any that lies above that, and the others keep Hartree–Fock's energies, which are often too deep. The rates depend strongly on those levels, so they're rougher than the peak. It's the total over all the ions that a collision gives, but leaves out excitation followed by autoionisation. Orbitals of like energies are listed together. Atoms beyond Ne have that basis uncontracted, and SBKJC core potentials, after Huo and Kim (Chem. Phys. Lett. 319, 576). Ionisation from those cores is left out.", "on_G₀W₀'s_levels": "The same sum, on ωB97X-D3(BJ)'s orbitals in that basis, with their binding energies from PySCF's G₀W₀ (density-fitted, by analytic continuation), and with no level moved. Each estimates a band of the photoelectron spectrum, without spin–orbit coupling, though beyond about 20 eV a real band often breaks up into satellites. Levels that DFT puts deeper than 40 eV only keep DFT's energies, and are marked so. A level's make-up is Löwdin's, in the free atoms' orbitals.", "dipole_and_polarisability": "ωB97M-V without its VV10 term, in PySCF, with all electrons in x2c-TZVPPall and diffuse functions. The polarisability is the electronic part alone, from the dipole in small static fields."}, "checks_against_measurements": ["On 13 measured peak cross sections of main-group molecules (etchants, CO2 and halides of Si, Ga, Ge and Sn), BEB on Hartree–Fock's levels is off by a mean of 1.54 Å² (20.6%), and it misses the limits that were set beforehand (20% in values, 50% in their differences, and 85% of those with the right sign). Its mean signed error is -9.8%, and its largest is 3.71 Å². Its differences between related molecules are 38% off, and 10 of the 11 that are clearly not zero have the right sign. On those 13, BEB on G₀W₀'s levels is off by 22.7%, and misses the limits too. On 7 more (alcohols, oxides of nitrogen and C2H2), which are too few to judge, the two are off by 12.5% and 20.6%, or 16.1% and 19.5% with a rough value for SiMe4.", "The rates, and the cross sections away from the peak, aren't checked.", "On 240 measured photoelectron bands up to 20 eV, of 50 small closed-shell molecules with no metal (matched in order), G₀W₀ is off by a mean of 0.24 eV (1.6%) and at most 1.0 eV, which passes the limit of 3% that was set beforehand. On 58 measured first bands of closed shells, many with heavy atoms, G₀W₀ is off by a mean of 0.15 eV (1.3%) and at most 0.5 eV, which passes the limit of 3% that was set beforehand. Radicals' aren't checked.", "On 16 measured polarisabilities (of hydrides, halides, three metallocenes and OsO4), ωB97M-V is off by a mean of 0.31 Å³ (3.6%), which passes the limit of 6% that was set beforehand, as do its trends. It had no case like this one, so this counts as unchecked."], "vertical_ionisation_energy_eV": {"ωB97M-V": 10.88, "PBE0-D3(BJ)": 10.4, "r²SCAN-D4": 10.18, "B2GP-PLYP-D3(BJ)": 10.74, "CCSD(T)": 10.95}, "Hartree–Fock_orbitals_[binding_eV,kinetic_eV,electrons]": [[11.4, 18.9, 2, "moved to the ionisation energy"], [12.0, 17.8, 8], [12.7, 15.6, 2], [13.7, 17.0, 4], [15.9, 14.2, 2], [28.5, 12.9, 6]], "BEB_cross_section_Å²": {"12 eV": 0.176, "15 eV": 2.4, "20 eV": 6.25, "30 eV": 10.7, "50 eV": 13.6, "70 eV": 13.8, "100 eV": 12.9, "200 eV": 9.59, "500 eV": 5.34, "1000 eV": 3.17}, "its_peak": {"eV": 62, "Å²": 13.9}, "BEB_rate_coefficient_for_Maxwellian_electrons_m³_per_s": {"kT = 2 eV": {"value": 3.1e-16, "with_the_methods'_highest_and_lowest_ionisation_energies": [3e-16, 3.6e-16]}, "kT = 3 eV": {"value": 3e-15, "with_the_methods'_highest_and_lowest_ionisation_energies": [2.9e-15, 3.2e-15]}, "kT = 5 eV": {"value": 2.1e-14, "with_the_methods'_highest_and_lowest_ionisation_energies": [2.1e-14, 2.2e-14]}, "kT = 10 eV": {"value": 1.1e-13, "with_the_methods'_highest_and_lowest_ionisation_energies": [1.1e-13, 1.1e-13]}}, "on_G₀W₀'s_levels": {"G₀W₀_levels_[binding_eV,kinetic_eV,electrons,make-up]": [[11.0, 19.2, 2, "100% Br 4p"], [11.5, 18.0, 8, "98% Br 4p"], [12.2, 15.6, 2, "82% Br 4p"], [13.1, 17.0, 4, "85% Br 4p"], [15.2, 14.0, 2, "67% Br 4p, 23% Al 3s"], [24.4, 13.6, 4, "85% Br 4s"], [24.8, 12.2, 2, "85% Br 4s"]], "BEB_cross_section_Å²": {"12 eV": 0.37, "15 eV": 2.97, "20 eV": 7.09, "30 eV": 11.9, "50 eV": 14.9, "70 eV": 15.0, "100 eV": 13.9, "200 eV": 10.3, "500 eV": 5.68, "1000 eV": 3.36}, "its_peak": {"eV": 60, "Å²": 15.1}, "BEB_rate_coefficient_for_Maxwellian_electrons_m³_per_s": {"kT = 2 eV": 3.9e-16, "kT = 3 eV": 3.6e-15, "kT = 5 eV": 2.4e-14, "kT = 10 eV": 1.2e-13}, "agreement": "Its first level, at 10.97 eV, is within 1% of ωB97M-V's vertical ionisation energy without its spin–orbit shift. Its peak is 9% above that on Hartree–Fock's levels, and its rate at kT = 3 eV is 20% above theirs."}, "in_ωB97M-V": {"dipole_moment_D": 0.01, "mean_polarisability_Å³": 13.0}, "atoms_in_ωB97X-D3(BJ)_Å": "Al 0.000 0.000 0.000; Br 0.590 -1.361 -1.651; Br -0.032 2.195 -0.323; Br -0.561 -0.836 1.978", "run_times": ["ωB97X-D3(BJ) relaxations of a neutral species, with its vibrations, and its single points in four functionals and with spin–orbit coupling, and its ions at that structure, its Hartree–Fock orbitals and its dipole in small fields, in PySCF (4 atoms): 519 s on 4 vCPUs (AMD EPYC).", "ωB97X-D3(BJ) single points of a neutral and its cation, with the neutral's Hartree–Fock orbitals and G0W0 levels, in PySCF (4 atoms): 87 s on 4 vCPUs (Intel Xeon)."]}